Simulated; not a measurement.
{"material": "amorphous In₅₃Sn₃₃Ga₁₄ oxide", "family": "amorphous oxide semiconductors", "design": {"base": "In", "second": "Sn", "second_percent": 33, "third": "Ga", "third_percent": 14, "fourth": null, "fourth_percent": 0}, "nominal_atomic_percent": {"Ga": 5.25, "In": 19.89, "O": 62.48, "Sn": 12.38}, "method": "One cell of this glass, which learned potentials quenched from the melt and DFT then relaxed. One cell's values scatter about the glass's. Springs kept the hot anions from pairing. So fast a quench leaves more disorder than a real glass has, and the composition may really crystallise or unmix. VASP then calculated the cells in r²SCAN+rVV10 at one k-point, without spin. A cell counts as relaxed if no force is over 0.15 eV/Å. A learned potential proposes how the ions follow a strain or a field, and directions in which it slides are pinned. That can leave one cell's modulus a fifth too high. The moduli are Voigt's averages, an upper bound. Neighbours are counted within 1.32 times the cation's usual distance to its three nearest anions, and their means are over the cations. The mean bond length averages each kind of bond's median. The formation energy is from the elements' crystals and molecules, whose runs had their own cutoff and k-meshes, with no correction. The electrons' responses are plain r²SCAN's. ε∞ is from our DFT code, by perturbation theory on a 3×3×3 mesh, with the cells as VASP had relaxed them. The ions' part of κ is VASP's, with Born charges from a finite field at one k-point. The spectrum is VASP's, of independent electrons on a 3×3×3 mesh, with the empty bands raised by HSE06's shift. Tauc's line is fitted where α is 30,000 to 200,000 per cm, and no gap is given where it ends well below the cells' lowest transitions. The index is at 633 nm, from our DFT code's ε∞, with that spectrum's dispersion.", "check_against_measurements": {"summary": "Against measurements on dense films and bulk glasses of oxides and oxynitrides, this method's mean error, and its root-mean-square error in a change, were: density 1% low and 5% (45 cases); Young's modulus 18% low and 21% (29 cases); index 1% high and 3% (34 cases); dielectric constant κ 3% low and 37% (76 cases); Tauc gap 13% low and 23% (31 cases, and 1 with no value). Over amorphous materials of all sorts, they were 1% high and 2% for 50 bond lengths, and 1% high and 13% for 53 coordination numbers. No formation energy or thermal conductivity was compared. Those cases had ε∞ from VASP's finite field at one k-point, so the index and κ with our DFT code's ε∞ haven't been compared with measurements.", "properties": {"density": {"bar": "met", "least_change_taken_as_resolved": "12%"}, "Young's modulus": {"bar": "missed, with an error in a change of 21% (23% among films), against a bar of 11% and 64% for predicting no change", "least_change_taken_as_resolved": "26%"}, "refractive index": {"bar": "missed, with an error in a change of 4.1% among films, against a bar of 3.5% and 19% for predicting no change", "least_change_taken_as_resolved": "7%"}, "dielectric constant κ": {"bar": "missed, with an error in a change of 37% (45% among films), against a bar of 15% and 90% for predicting no change", "least_change_taken_as_resolved": "57%"}, "mean bond length": {"bar": "missed, with an error in a change of 2.7% among films, against a bar of 2% and 22% for predicting no change", "least_change_taken_as_resolved": "4%"}, "mean coordination number": {"bar": "missed, with an error in a change of 13% (15% among films), against a bar of 10% and 69% for predicting no change", "least_change_taken_as_resolved": "17%"}}}, "atoms_in_the_cell": {"Ga": 5, "In": 19, "O": 60, "Sn": 12}, "density_g_per_cm3": 6.646, "youngs_modulus_gpa": 115.692, "mean_coordination": 5.639, "mean_bond_length_angstrom": 2.105, "formation_energy_ev_per_atom": -1.796, "static_dielectric_constant": 15.173, "refractive_index": 2.159, "bulk_modulus_gpa": 113.327, "shear_modulus_gpa": 43.498, "electronic_dielectric_constant": 4.39, "hse06_gap_between_levels_at_gamma_ev": 2.229, "failures": [], "structure_from_the_learned_potential": {"cubic_cell_side_angstrom": 10.725, "positions_angstrom": {"Ga": [[4.056, 7.94, 3.904], [0.703, 2.086, 10.135], [6.87, 9.086, 4.427], [6.587, 6.05, 3.992], [3.781, 0.248, 9.579]], "In": [[4.514, 0.663, 4.086], [5.87, 3.341, 5.3], [6.81, 6.069, 7.531], [8.189, 1.182, 9.84], [3.633, 2.333, 1.607], [5.196, 9.53, 1.159], [9.056, 4.522, 9.598], [0.427, 0.447, 7.745], [1.704, 5.224, 10.401], [5.862, 0.542, 7.189], [1.472, 2.224, 4.693], [10.197, 9.211, 10.607], [1.795, 5.139, 3.3], [3.736, 5.458, 6.367], [0.381, 7.466, 7.439], [7.041, 3.191, 2.073], [3.18, 2.237, 7.51], [7.328, 7.427, 10.505], [5.743, 3.68, 9.321]], "O": [[1.161, 9.341, 6.311], [5.457, 4.302, 7.313], [3.891, 5.264, 9.889], [5.261, 2.463, 3.214], [1.825, 1.192, 6.396], [6.239, 5.21, 2.366], [2.65, 1.141, 3.235], [0.052, 0.757, 3.978], [2.403, 4.214, 7.509], [1.388, 9.568, 0.675], [5.305, 3.519, 0.638], [0.37, 5.884, 5.953], [8.548, 4.417, 1.023], [4.241, 0.636, 0.633], [2.835, 4.299, 1.525], [2.569, 3.966, 4.743], [10.453, 3.101, 5.599], [10.195, 0.639, 9.777], [6.136, 10.344, 3.143], [8.256, 1.723, 3.281], [4.373, 9.231, 9.954], [2.404, 7.173, 10.689], [9.813, 10.488, 1.498], [7.458, 6.455, 5.649], [10.2, 9.112, 8.521], [2.141, 1.122, 9.157], [9.322, 7.268, 0.434], [3.349, 6.563, 2.682], [8.483, 6.531, 3.458], [3.979, 10.355, 7.674], [9.535, 8.193, 6.049], [4.839, 7.019, 7.62], [7.261, 9.315, 0.828], [7.897, 3.93, 4.593], [7.143, 1.836, 6.119], [8.581, 9.541, 3.835], [9.506, 0.211, 6.291], [9.004, 4.818, 7.236], [3.594, 9.081, 2.429], [5.883, 7.74, 3.692], [0.937, 9.051, 3.269], [4.539, 1.773, 5.892], [5.299, 7.169, 0.416], [0.194, 3.851, 10.618], [3.083, 7.236, 5.358], [4.836, 1.776, 8.768], [1.45, 1.778, 1.09], [4.181, 9.549, 4.996], [0.279, 5.755, 8.797], [7.383, 10.599, 8.519], [0.095, 2.593, 8.322], [5.106, 5.197, 4.805], [7.087, 5.497, 9.561], [10.433, 4.777, 3.504], [0.802, 6.351, 1.766], [6.764, 9.543, 6.168], [7.73, 2.984, 9.131], [7.295, 1.375, 0.925], [7.706, 7.78, 8.464], [2.385, 7.792, 8.085]], "Sn": [[4.6, 5.396, 1.224], [10.42, 9.594, 4.835], [8.832, 2.033, 5.146], [2.034, 7.99, 1.746], [8.385, 9.284, 7.366], [0.991, 0.195, 2.206], [9.563, 5.827, 1.959], [3.954, 7.345, 9.403], [7.99, 0.008, 2.24], [3.146, 8.911, 6.584], [0.325, 4.272, 7.271], [9.203, 5.451, 5.158]]}}, "structure_relaxed_by_dft": {"cubic_cell_side_angstrom": 10.708, "positions_angstrom": {"Ga": [[4.051, 7.926, 3.893], [0.693, 2.093, 10.134], [6.882, 9.036, 4.413], [6.574, 6.037, 3.975], [3.775, 0.251, 9.565]], "In": [[4.519, 0.653, 4.074], [5.843, 3.337, 5.285], [6.806, 6.048, 7.503], [8.174, 1.174, 9.823], [3.628, 2.329, 1.608], [5.205, 9.514, 1.16], [9.043, 4.522, 9.589], [0.411, 0.461, 7.739], [1.72, 5.199, 10.343], [5.847, 0.528, 7.173], [1.466, 2.226, 4.684], [10.155, 9.185, 10.597], [1.8, 5.142, 3.308], [3.714, 5.456, 6.362], [0.373, 7.451, 7.434], [7.023, 3.183, 2.059], [3.186, 2.257, 7.497], [7.317, 7.4, 10.488], [5.736, 3.668, 9.304]], "O": [[1.162, 9.346, 6.302], [5.43, 4.285, 7.294], [3.888, 5.243, 9.856], [5.257, 2.464, 3.216], [1.801, 1.226, 6.407], [6.236, 5.192, 2.35], [2.65, 1.13, 3.244], [0.051, 0.757, 3.973], [2.382, 4.225, 7.538], [1.381, 9.545, 0.66], [5.286, 3.502, 0.634], [0.386, 5.877, 5.93], [8.53, 4.391, 1.02], [4.24, 0.634, 0.643], [2.818, 4.291, 1.535], [2.558, 3.974, 4.772], [10.433, 3.09, 5.605], [10.183, 0.631, 9.764], [6.14, 10.319, 3.134], [8.247, 1.726, 3.28], [4.374, 9.213, 9.939], [2.408, 7.144, 10.673], [9.808, 10.474, 1.5], [7.436, 6.5, 5.623], [10.177, 9.092, 8.509], [2.137, 1.156, 9.152], [9.312, 7.224, 0.427], [3.355, 6.547, 2.674], [8.485, 6.533, 3.431], [3.955, 10.337, 7.66], [9.525, 8.157, 6.027], [4.843, 7.013, 7.596], [7.276, 9.297, 0.808], [7.881, 3.948, 4.597], [7.127, 1.839, 6.119], [8.59, 9.51, 3.82], [9.486, 0.205, 6.284], [8.98, 4.857, 7.209], [3.589, 9.076, 2.414], [5.875, 7.723, 3.632], [0.955, 9.028, 3.277], [4.521, 1.761, 5.881], [5.291, 7.151, 0.418], [0.197, 3.863, 10.644], [3.051, 7.221, 5.34], [4.843, 1.766, 8.758], [1.446, 1.78, 1.107], [4.192, 9.525, 4.992], [0.255, 5.745, 8.789], [7.369, 10.577, 8.501], [0.038, 2.617, 8.331], [5.086, 5.201, 4.796], [7.064, 5.479, 9.548], [10.421, 4.742, 3.503], [0.795, 6.373, 1.805], [6.758, 9.53, 6.149], [7.727, 2.98, 9.111], [7.283, 1.371, 0.927], [7.699, 7.754, 8.449], [2.384, 7.753, 8.064]], "Sn": [[4.587, 5.384, 1.224], [10.412, 9.579, 4.828], [8.81, 2.04, 5.145], [2.034, 7.978, 1.737], [8.37, 9.257, 7.352], [1.0, 0.188, 2.207], [9.565, 5.788, 1.951], [3.956, 7.331, 9.381], [7.987, 0.008, 2.239], [3.134, 8.895, 6.567], [0.316, 4.27, 7.253], [9.189, 5.479, 5.143]]}}, "run_times": ["r²SCAN response to a field in our DFT code, 4 runs (96 to 104 atoms): 28 to 31 s each on one H100."]}